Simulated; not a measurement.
{"formula": "K4HgAs2", "space_group": "R-3m", "property": "Bader charges", "method": {"name": "r²SCAN+rVV10, with Bader's analysis of the density", "program": "our DFT code", "known_error": "In our tests on over 100 crystals, our DFT code's and VASP's mean charges of an element differed by 0.01 e in the median, and by about 0.3 e at most, in perchlorates, where our DFT code's match a calculation with all the electrons."}, "notes": ["A Bader charge is not an oxidation state: in a salt it's usually smaller, and in an alloy it also counts how the atoms share the space.", "Our own script averages the atoms' charges, and gives any maximum of the density on a bond between two like atoms of a non-metal or metalloid to those atoms.", "The values leave out spin–orbit coupling.", "The remaining notes are on the crystal's structure and ground state.", "Without spin–orbit coupling, a narrow gap in r²SCAN+rVV10 of a compound of Sb, Te, Hg or Tl can be too wide as well as too narrow."], "structure": {"cell": {"a": 5.7, "c": 27.749}, "sites": [["K", "6c", 0, 0, 0.2073], ["K", "6c", 0, 0, 0.3878], ["Hg", "3a", 0, 0, 0], ["As", "6c", 0, 0, 0.0894]], "relaxed_in": "r²SCAN+rVV10", "starting_structure": "a measured one from the Crystallography Open Database"}, "values": {"mean_charges_e": {"K": 0.75, "Hg": -0.4, "As": -1.31}, "mean_basin_volumes_Å3": {"K": 26.0, "Hg": 44.1, "As": 53.3}}, "ground_state": {"method": "r²SCAN+rVV10", "program": "our DFT code", "energy_above_hull_meV_per_atom": 0, "magnetic_order": "none"}, "notes_on_the_results": {"notes": ["The basins leave out 2% of the cell, where the density is under 0.001 electrons per bohr³."]}, "run_times": {"this_property": ["Our DFT code, r²SCAN+rVV10 single point with Bader charges (7 atoms, 196 k-points): 18 s on 4 vCPUs (AMD EPYC)."]}}